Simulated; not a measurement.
{"formula": "Hg3Al2Se6", "space_group": "R3", "property": "orbital make-up of the electronic states", "method": {"name": "r²SCAN+rVV10, with Löwdin's projections of the states", "program": "our DFT code", "known_error": "In our tests on 61 crystals, our DFT code and VASP agreed within 0.05 eV on a centre and 1 point on a share nine times in ten, but another choice of orbitals often changes a share by 10 to 60% of itself, and typically moves a centre by 0.1 eV, or by 0.3 for an early metal's d and 0.7 for a metal's p."}, "notes": ["Our DFT code projects the states on free atoms' orbitals, made orthogonal by Löwdin's method, and our own script averages over energy, so counts and shares are approximate.", "A shell's centre is the mean energy of the middle 80% of its filled states, over all its element's atoms, and its marks are the means around their 10% and 90% points. Its count includes its share of the bonds, so a formally empty shell has one too.", "Energies are from the valence-band top, and states are counted down to −17 eV. A shell may have gaps between its marks, so its centre is a mean and needn't be a level. Weight in a distant band can pull a mark far out, and the centre too.", "The shares of the highest filled and the lowest empty state are means over any states that are degenerate with them. Those within 0.3 eV can differ, since a flatter band nearby can outweigh that state.", "These states are calculated without spin–orbit coupling, which would split Hg 5d and Se 4p.", "The remaining notes are on the crystal's structure and ground state.", "Without spin–orbit coupling, a narrow gap in r²SCAN+rVV10 of a compound of Sb, Te, Hg or Tl can be too wide as well as too narrow."], "caution": "Some of these results are doubtful; see the notes after them.", "structure": {"cell": {"a": 7.189, "c": 20.011}, "sites": [["Hg", "9b", 0.0069, 0.2966, 0], ["Al", "3a", 0, 0, 0.1674], ["Al", "3a", 0, 0, 0.5019], ["Se", "3a", 0, 0, 0.2858], ["Se", "3a", 0, 0, 0.6217], ["Se", "3a", 0, 0, 0.9269], ["Se", "9b", 0.0228, 0.333, 0.1308]], "relaxed_in": "r²SCAN+rVV10", "starting_structure": "a calculated one, made by putting other elements into a structure from the Materials Project or the Crystallography Open Database and relaxing it with the learned potential PET-OMat"}, "values": {"filled_shells": {"Hg 5d": {"electrons_per_atom": 10.0, "centre_eV": -6.55, "lower_mark_eV": -7.0, "upper_mark_eV": -5.2}, "Al 3p": {"electrons_per_atom": 1.6, "centre_eV": null, "lower_mark_eV": null, "upper_mark_eV": -1.9}, "Se 4p": {"electrons_per_atom": 4.8, "centre_eV": -2.56, "lower_mark_eV": -5.8, "upper_mark_eV": -0.7}}, "shares_within_0.3_eV_of_the_valence_band_top_percent": {"Se 4p": 87, "Hg 5d": 9, "Al 3p": 1, "the rest": 3}, "shares_within_0.3_eV_of_the_conduction_band_bottom_percent": {"Se 4p": 32, "Hg 5d": 1, "Al 3p": 1, "the rest": 66}, "shares_of_the_highest_filled_state_percent": {"Se 4p": 89, "Hg 5d": 9, "Al 3p": 1, "the rest": 2}, "shares_of_the_lowest_empty_state_percent": {"Se 4p": 25, "Hg 5d": 1, "Al 3p": 1, "the rest": 73}}, "ground_state": {"method": "r²SCAN+rVV10", "program": "our DFT code", "energy_above_hull_meV_per_atom": 50, "magnetic_order": "none"}, "notes_on_the_results": {"notes": ["Part of Al 3p lies far down, among the s bands, which pull its lower mark down to −13.1 eV, and can pull its centre too, which comes out at −6.21 eV, so neither is given as a value.", "The rest of the states lies in shells that aren't named, such as most elements' outer s, or in no orbital, as between the atoms. At the conduction-band bottom it is so large that the named shells are a poor description. Most metals' empty p shells aren't projected on, so their neighbours' counts and shares take in part of that weight."]}, "run_times": {"this_property": ["Our DFT code, r²SCAN+rVV10 single point with density of states (11 atoms, 5×5×5 k-mesh, 10×10×10 k-mesh for the density of states): 81 s on 16 vCPUs (Intel Xeon)."]}}